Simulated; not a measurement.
{"formula": "WSe2", "space_group": "P6_3/mmc", "property": "a dopant's or impurity's charge states, levels and formation energy", "of": {"defect": "interstitial Al"}, "series": ["Guests between the atoms in WSe2 (P6_3/mmc)", "Al between the atoms in different crystals"], "results": {"r²SCAN+rVV10": {"method": {"name": "r²SCAN+rVV10 supercell at one k-point, searched from several starting structures in PBEsol, corrected for its size, and set against HSE06's band edges, with the energies of the states that are stable or nearly so from a larger supercell of 114 atoms at four k-points", "program": "VASP 6.6.1 for the supercells and the alignment of the band edges, and our DFT code for the host's permittivities, gap in HSE06 and competing phases, with our own scripts for the search, the relaxations and the size correction", "known_error": "As it's run here, against 10 measured levels of interstitials (all in Si or Ge), this method was 0.08 eV off on average, or 7% of the gap (18% at worst), where guessing mid-gap is 27% off. Any that it didn't find in the gap (2) count as at its edge. That passed our mark. The tests of the method as it's run here weren't blind: the calculation, and our rules for which values count, were refined after results on those cases had been seen, though nothing was fitted to them. Formation energies were checked only for 8 interstitial 3d metals in Si, and were 0.43 eV (16%) from measured ones on average, and mostly too low.", "formation_energies": "They are VASP's, all shifted by under 0.01 eV, which is our DFT code's difference from it on single points at a charge of +1, each with its own elements. That is because VASP's PAW files here are lighter."}, "values": {"host_band_gap_in_HSE06_eV": 1.5, "stable_charges": [2, 1, 0], "further_charges_may_be_stable": true, "transition_levels": [{"charges": "+2/+1", "above_valence_band_eV": 0.32, "below_conduction_band_eV": 1.19}, {"charges": "+1/0", "rests_on": "a hydrogen-like model with r²SCAN's band mass", "above_valence_band_eV": 1.45, "below_conduction_band_eV": 0.06, "kind": "shallow donor"}], "formation_energy_with_fermi_level_at_valence_band_top_eV": {"+2": 2.42, "+1": 2.74, "0": 4.19}, "formation_energy_with_fermi_level_in_mid_gap_eV": 3.49, "growth_for_these_energies": {"favours_the_defect": "most", "chemical_potentials_from_elements_at_0_K_eV": {"Al": -1.1}, "in_equilibrium_with": ["elemental W", "solid Al₂Se₃ from the Materials Project"]}, "unpaired_electrons": {"+2": 1, "+1": 0}, "capture_of_a_carrier": {"check_of_the_relaxation_energy": {"method": "r²SCAN+rVV10 in VASP, on its own structures, corrected for each cell's size", "in_the_first_supercell_at_one_k_point_eV": 0.02, "in_114_atoms_with_four_k_points_eV": 0.02}, "charge_before": 2, "captures": "electron", "zero_phonon_line_eV": 1.19, "relaxation_energy_eV": 0.02, "mean_phonon_energy_meV": null, "huang_rhys_factor": null, "classical_barrier_to_nonradiative_capture_eV": null, "emission_peak_if_radiative_eV": 1.17, "emission_width_at_300_K_eV": 0.08}}, "bader_charges": {"method": "Bader's partition of r²SCAN+rVV10's density in our DFT code, on VASP's structures and spins, in units of e. They are usually much smaller than formal charges.", "by_the_cell's_charge": {"+2": {"guest": 1.99, "nearest_neighbours": [{"element": "Se", "count": 6, "mean_charge": -0.82, "in_the_perfect_crystal": -0.59}]}, "+1": {"guest": 1.73, "nearest_neighbours": [{"element": "Se", "count": 6, "mean_charge": -0.8, "in_the_perfect_crystal": -0.59}]}}}, "second_code": {"method": "Our DFT code repeated the stable states in r²SCAN+rVV10 as single points on VASP's structures and spins, with its own PAW files and its own energies of the elements. It then searched each for a lower electronic state, with the spin free and the atoms held. The structures, the band edges, any change in a larger supercell and any hydrogen-like estimate are taken from the first calculation, so those aren't checked.", "levels_above_valence_band": {"(+2/+1)": {"VASP_eV": 0.32, "dft_eV": 0.32, "difference_as_percent_of_the_gap": 0.4}}, "formation_energy_from_the_elements_in_mid_gap": {"VASP_eV": 2.39, "dft_eV": 2.39, "difference_as_percent": 0.1}, "search_by_charge": {"+2": "It found no state more than 0.05 eV lower.", "+1": "It found no state more than 0.05 eV lower."}}, "g0w0": {"method": "Our DFT code ran G₀W₀ from r²SCAN, without spin–orbit coupling, on the host's own cell, with a k-mesh of 5×5×2, and on the defect's closed shells, with the supercell's 54 sites and one k-point. A closed shell's quasiparticle gives the level with the atoms held, and our own code corrects that for the cell's size, taking its charge as a point. It also adds the change that treating the layers as dielectric slabs makes to r²SCAN+rVV10's level in that cell. VASP's energy of the relaxation that follows is added where an electron leaves, and subtracted where one arrives. A level that takes several electrons at once is the mean of its steps. These levels weren't converged in the cell's size or checked against measurements, and a d or f level can depend strongly on the functional from which G₀W₀ starts.", "host's_gap_eV": 1.48, "levels": {"(+2/+1)": {"r²SCAN+rVV10's_level_as_percent_of_HSE06's_gap": 21, "G₀W₀'s_level_above_its_valence_band_eV": 0.11, "as_percent_of_its_gap": 8, "steps": [{"from_charge": 1, "to_charge": 2, "G₀W₀'s_level_with_the_atoms_held_eV": 0.1, "r²SCAN+rVV10's_relaxation_energy_eV": 0.06, "change_in_a_larger_supercell_eV": -0.05}]}}}}, "HSE06": {"method": {"name": "HSE06 supercell at one k-point, with the atoms relaxed from where r²SCAN+rVV10 left them after a search in PBEsol, and corrected for its size, with r²SCAN+rVV10's changes of energy in a larger supercell of 114 atoms at four k-points", "program": "Our DFT code, after the semilocal runs in VASP 6.6.1, with our own scripts for the search, the relaxations and the size correction", "known_error": "As it's run here, against 9 measured levels of interstitials (all in Si or Ge), this method was 0.13 eV off on average, or 12% of the gap (28% at worst), where guessing mid-gap is 26% off. Any that it didn't find in the gap (2) count as at its edge. That missed our pass mark, since it lacked over a fifth of the levels. It gave no value for 1 more. The tests of the method as it's run here weren't blind: the calculation, and our rules for which values count, were refined after results on those cases had been seen, though nothing was fitted to them."}, "values": {"host_band_gap_eV": 1.51, "stable_charges": [2, 1, 0], "further_charges_may_be_stable": true, "transition_levels": [{"charges": "+2/+1", "above_valence_band_eV": 0.26, "below_conduction_band_eV": 1.25}, {"charges": "+1/0", "rests_on": "a hydrogen-like model with r²SCAN's band mass", "above_valence_band_eV": 1.46, "below_conduction_band_eV": 0.06, "kind": "shallow donor"}], "capture_of_a_carrier": {"check_of_the_relaxation_energy": {"method": "r²SCAN+rVV10 in VASP, on its own structures, corrected for each cell's size", "in_the_first_supercell_at_one_k_point_eV": 0.02, "in_114_atoms_with_four_k_points_eV": 0.02}, "charge_before": 2, "captures": "electron", "zero_phonon_line_eV": 1.25, "relaxation_energy_eV": 0.04, "mean_phonon_energy_meV": null, "huang_rhys_factor": null, "classical_barrier_to_nonradiative_capture_eV": null, "emission_peak_if_radiative_eV": 1.21, "emission_width_at_300_K_eV": 0.11}}}, "DD-RSH-CAM": {"method": {"name": "DD-RSH-CAM supercell at one k-point, with the atoms relaxed from where r²SCAN+rVV10 left them after a search in PBEsol, and corrected for its size, with r²SCAN+rVV10's changes of energy in a larger supercell of 114 atoms at four k-points", "program": "Our DFT code, after the semilocal runs in VASP 6.6.1, with our own scripts for the search, the relaxations and the size correction", "known_error": "As it's run here, against 9 measured levels of interstitials (all in Si or Ge), this method was 0.23 eV off on average, or 20% of the gap (54% at worst), and mostly too high, where guessing mid-gap is 26% off. Any that it didn't find in the gap (2) count as at its edge. That missed our pass mark, since it lacked over a fifth of the levels. It gave no value for 1 more. The tests of the method as it's run here weren't blind: the calculation, and our rules for which values count, were refined after results on those cases had been seen, though nothing was fitted to them."}, "values": {"host_band_gap_eV": 1.51, "stable_charges": [2, 1, 0], "further_charges_may_be_stable": true, "transition_levels": [{"charges": "+2/+1", "above_valence_band_eV": 0.25, "below_conduction_band_eV": 1.26}, {"charges": "+1/0", "rests_on": "a hydrogen-like model with r²SCAN's band mass", "above_valence_band_eV": 1.45, "below_conduction_band_eV": 0.06, "kind": "shallow donor"}], "capture_of_a_carrier": {"check_of_the_relaxation_energy": {"method": "r²SCAN+rVV10 in VASP, on its own structures, corrected for each cell's size", "in_the_first_supercell_at_one_k_point_eV": 0.02, "in_114_atoms_with_four_k_points_eV": 0.02}, "charge_before": 2, "captures": "electron", "zero_phonon_line_eV": 1.26, "relaxation_energy_eV": 0.04, "mean_phonon_energy_meV": null, "huang_rhys_factor": null, "classical_barrier_to_nonradiative_capture_eV": null, "emission_peak_if_radiative_eV": 1.22, "emission_width_at_300_K_eV": 0.11}}}}, "agreement": "The functionals r²SCAN+rVV10, HSE06 and DD-RSH-CAM agree that this defect can turn positive (a donor level), and that it is stable at a charge of +2, +1 and 0. A level counts here however deep it is, and needn't dope the crystal. Further charges may be stable in each. Of the levels that can be compared, (+2/+1) differs most: r²SCAN+rVV10, HSE06 and DD-RSH-CAM put it 21%, 17% and 17% of the way up their gaps, and differ by 4% of the gap. These results aren't independent: the hybrids start from r²SCAN+rVV10's structures and spins, or from each other's, and try no other charge, and r²SCAN+rVV10 takes HSE06's band edges.", "formation_energy_from_the_elements_in_mid_gap": {"about": "The guest comes from its element at 0 K, and any atom that it replaces returns to its own, so no compound limits their chemical potentials. The Fermi level is in the middle of HSE06's gap, and each method has its own lowest charge there. The elements have r²SCAN's structures and magnetic orders in each method, but for weak moments and moves worth under 0.05 eV, and any change that r²SCAN found in a larger supercell is added in each. Unless it's noted otherwise, the r²SCAN and rev-vdW-DF2 values are VASP's, shifted by our DFT code's difference from it on single points in r²SCAN. The HSE06 value comes from the same code and supercells as its levels, with no dispersion forces. The rev-vdW-DF2 value comes from single points in VASP on r²SCAN's structures and spins, at each charge within 0.5 eV of the lowest in r²SCAN. HSE06's and rev-vdW-DF2's formation energies haven't been checked against measurements.", "r²SCAN+rVV10": {"program": "VASP, shifted towards our DFT code", "charge": 1, "energy_eV": 2.39}, "HSE06": {"program": "our DFT code", "charge": 1, "energy_eV": 2.53, "by_charge_with_fermi_level_at_valence_band_top_eV": {"+2": 1.51, "+1": 1.77}}, "rev-vdW-DF2": {"program": "VASP, shifted towards our DFT code", "charge": 1, "energy_eV": 2.09}, "agreement": {"on_the_sign": "they agree", "spread_eV": 0.44, "spread_as_percent_of_the_mean_size": 19}}, "explaining_quantities": {"about": "These are for the first supercell, and the charges that came out stable, except those whose energy is only an estimate. Each functional relaxes from the last one's structure, and stops once it's predicted to gain under 8 meV more (16 in r²SCAN, after its first step), so distances may be a few hundredths of an Å off its own minimum, or still the last one's. One k-point can split bonds that should be equal, by as much as 6% for a soft centre in a narrow gap, and so a splitting of that size doesn't show a real distortion. A guest's move off its site may be false too. Orbitals are Kohn–Sham ones at the supercell's one k-point, which misses the band edges, and count from that functional's own valence-band top with no correction for the cell's charge, so they aren't transition levels. The nearest atoms needn't all be bonded.", "host_band_edges_on_r²SCAN+rVV10's_structure_with_the_mean_potentials_aligned": {"r²SCAN+rVV10": {"valence_band_top_eV": 0.0, "conduction_band_bottom_eV": 1.12}, "HSE06": {"valence_band_top_eV": -0.2, "conduction_band_bottom_eV": 1.3}}, "host_static_permittivity_in_r²SCAN_principal_values": [6.3, 14.6, 14.6], "r²SCAN+rVV10": {"moments_and_shares": "within VASP's atomic spheres", "by_charge": {"+2": {"nearest_atoms_Å": {"Se": [2.55, 2.55, 2.55, 2.55, 2.56, 2.56]}, "largest_move_of_a_host_atom_Å": 0.07, "the_cell's_moment_μB": 1, "moment_on_the_guest_μB": 0.12, "highest_filled_orbital": {"eV": 0.29, "percent_on_the_guest": 11}, "lowest_empty_orbital": {"eV": 0.54, "percent_on_the_guest": 11}}, "+1": {"nearest_atoms_Å": {"Se": [2.57, 2.58, 2.58, 2.59, 2.59, 2.6]}, "largest_move_of_a_host_atom_Å": 0.1, "the_cell's_moment_μB": 0, "highest_filled_orbital": {"eV": 0.4, "percent_on_the_guest": 12}, "lowest_empty_orbital": {"eV": 1.38, "percent_on_the_guest": 2}}}}, "HSE06": {"moments_and_shares": "Hirshfeld's and Voronoi's, in our DFT code", "by_charge": {"+2": {"nearest_atoms_Å": {"Se": [2.55, 2.55, 2.56, 2.56, 2.56, 2.57]}, "largest_move_of_a_host_atom_Å": 0.06, "the_cell's_moment_μB": 1, "moment_on_the_guest_μB": 0.16, "highest_filled_orbital": {"eV": 0.34, "percent_on_the_guest": 16}, "lowest_empty_orbital": {"eV": 0.83, "percent_on_the_guest": 17}}, "+1": {"nearest_atoms_Å": {"Se": [2.58, 2.59, 2.59, 2.59, 2.6, 2.6]}, "largest_move_of_a_host_atom_Å": 0.1, "the_cell's_moment_μB": 0, "highest_filled_orbital": {"eV": 0.44, "percent_on_the_guest": 18}, "lowest_empty_orbital": {"eV": 1.79, "percent_on_the_guest": 5}}}}, "DD-RSH-CAM": {"moments_and_shares": "Hirshfeld's and Voronoi's, in our DFT code", "by_charge": {"+2": {"nearest_atoms_Å": {"Se": [2.55, 2.55, 2.55, 2.56, 2.56, 2.57]}, "largest_move_of_a_host_atom_Å": 0.06, "the_cell's_moment_μB": 1, "moment_on_the_guest_μB": 0.15, "highest_filled_orbital": {"eV": 0.31, "percent_on_the_guest": 16}, "lowest_empty_orbital": {"eV": 0.85, "percent_on_the_guest": 16}}, "+1": {"no_atom_moved_in_this_functional": true, "nearest_atoms_Å": {"Se": [2.58, 2.59, 2.59, 2.59, 2.6, 2.6]}, "largest_move_of_a_host_atom_Å": 0.1, "the_cell's_moment_μB": 0, "highest_filled_orbital": {"eV": 0.4, "percent_on_the_guest": 17}, "lowest_empty_orbital": {"eV": 1.79, "percent_on_the_guest": 4}}}}}, "structure": {"host": {"relaxed_in": "r²SCAN+rVV10", "relaxed_by": "our DFT code", "cell": {"a": 3.3, "c": 13.151}, "sites": [["W", "2c", "1/3", "2/3", 0.25], ["Se", "4f", "1/3", "2/3", 0.6234]], "starting_structure": "a measured one from the Crystallography Open Database"}, "defect_in_r²SCAN+rVV10": {"supercell_vectors_Å": [[9.9, 0.0, 0.0], [4.95, 8.574, 0.0], [0.0, 0.0, 13.151]], "the_16_nearest_atoms_from_the_guest_by_charge_Å": {"+2": [["Se", 0.0, -1.91, 1.68], ["Se", 0.0, 1.91, -1.68], ["Se", -1.66, 0.97, 1.68], ["Se", 1.66, -0.96, -1.68], ["Se", -1.66, -0.97, -1.69], ["Se", 1.67, 0.97, 1.69], ["W", -1.66, -0.96, 3.34], ["W", 1.66, -0.96, 3.34], ["W", -1.66, 0.96, -3.34], ["W", 0.0, 1.92, 3.34], ["W", 1.66, 0.96, -3.34], ["W", 0.0, -1.92, -3.34], ["Se", -3.3, -1.9, 1.67], ["Se", -3.31, 1.91, -1.67], ["Se", 3.31, 1.9, -1.67], ["Se", 3.31, -1.9, 1.67]], "+1": [["Se", 0.0, -1.93, 1.7], ["Se", 0.01, 1.93, -1.71], ["Se", -1.67, 0.97, 1.71], ["Se", 1.68, -0.97, -1.71], ["Se", -1.68, -0.97, -1.72], ["Se", 1.69, 0.98, 1.71], ["W", 1.66, -0.95, 3.35], ["W", 0.0, 1.92, 3.35], ["W", -1.66, -0.95, 3.36], ["W", -1.65, 0.96, -3.36], ["W", 0.0, -1.91, -3.36], ["W", 1.66, 0.96, -3.36], ["Se", -3.3, -1.9, 1.69], ["Se", -3.3, 1.91, -1.69], ["Se", 3.31, -1.9, 1.69], ["Se", 0.0, -3.82, -1.69]]}}}, "notes": {"on all the methods": ["Charges from +3 to +1 were calculated, in a supercell of 54 atoms whose images lie 9.9 Å apart. There, at one mean-value k-point, away from Γ, VASP relaxed 46 defect structures with PBEsol, and then, with r²SCAN+rVV10, the best at each charge that the defect held. A relaxation stops, often at its first step in the second functional, once it is predicted to gain under 4 meV more in the first or 8 meV in the second (16 after its first step), and that gain is counted. One that runs out of steps may have up to 50 meV left. The size correction (after Kumagai and Oba) uses a static permittivity of 6.4 to 14.6 by axis. That correction takes the crystal as uniform, and served for the search's comparisons of sites, structures and spins in PBEsol and r²SCAN+rVV10, and for relaxation energies. For the formation energies and levels it was then replaced, in each functional and supercell, by a like correction for a Gaussian charge in a stack of dielectric slabs, one for each layer, with 0.7 Å of vacuum between them and the same overall permittivities. That includes a dipole across the nearest gap between layers, whose size was matched to the far atoms' potentials. None of the tests against measurements used the slabs. Of the structures in PBEsol, 36 began from random places, at charges of +3, +2 and +1. Where PBEsol left other forms near the best there, the lowest few were relaxed in r²SCAN+rVV10 too. That stage found no clearly lower state that is counted.", "Only its likeliest places and some random ones were calculated, so a lower one may have been missed.", "A guest that takes a host atom's site, and leaves that atom between the others, can count as this defect too, but the search often misses such forms. The values aren't compared with those of the two as separate defects, which may cost less.", "Only the nearest neighbours are listed, so longer bonds may be left out.", "Every value leaves out spin–orbit coupling, which in r²SCAN+rVV10 narrows the host's gap by 0.08 eV (7%).", "The host was relaxed with its symmetry kept. On a coarser k-mesh that both codes took, VASP's gap with the supercell's PAW files differs from our DFT code's in HSE06 by +0.019 eV (+1.3%), and in DD-RSH-CAM by +0.040 eV (+2.7%).", "DD-RSH-CAM's share of exact exchange comes from the electronic permittivity in r²SCAN, and wasn't made self-consistent. Fitted to the screening in the random-phase approximation on r²SCAN's bands, its inverse range is 1.36 Å⁻¹.", "The search can still miss a lower structure. In 91 settled defects of a random sample, twelve further random starting structures at each charge that they held lowered the least energy at some Fermi level by over 0.1 eV in 11, in r²SCAN's first supercell. The median of those falls was 0.4 eV (17% of the gap), and the largest 1.9 eV. Counting unstable charges too, 27 of 424 states fell by over 0.1 eV. This record's values include no such further random structures.", "To scale any error here, 0.1 eV is 6.7% of this crystal's gap in HSE06. The tests and other runs of ours that the methods' notes cite mostly used earlier builds of the programs."], "on r²SCAN+rVV10": ["Aligned by the mean electrostatic potential, HSE06's valence-band top lies 0.20 eV below r²SCAN+rVV10's, and its conduction-band bottom 0.18 eV above r²SCAN+rVV10's, whose gap is 1.12 eV with the supercell's settings. Unless it is said below, a deep level stays put while those edges move, so its depth changes by that edge's shift.", "With r²SCAN+rVV10, VASP also relaxed the states that are stable or nearly so in a larger supercell, of 114 atoms whose images lie 14.4 Å apart, and corrected them likewise. That changed their energies by +0.04 eV at +3, −0.04 eV at +2 and −0.09 eV at +1. In that cell they and the perfect crystal were last relaxed with four k-points in place of one, which by itself changed their energies by up to 0.01 eV. The results include those changes, while the structures and the relaxation that follows a capture are the first cell's. Any other charge takes the change of the nearest one that was repeated. Counting from the valence-band top, the first cell alone gave (+3/+2) at 0.03 eV; (+2/+1) at 0.37 eV; (+1/0) shallow, about 0.056 eV from the conduction-band bottom by a hydrogen-like model.", "The level (+1/0) is shallow: no supercell had that charge, and a hydrogen-like model with a calculated band mass of 0.5 free-electron masses binds it by roughly 0.056 eV.", "At a charge of +2, with one unpaired electron and 77% of the atoms' spin on one Al and six W, it has 6 Se at 2.55 Å. At a charge of +1, it has 6 Se at 2.59 Å.", "From its element at 0 K, whatever else that would form, it costs 1.10 eV less.", "At a charge of +2 the defect can capture an electron from the conduction-band bottom, which frees 1.19 eV. The atoms then move, by 2.2 amu^½ Å in mass-weighted distance, and give 0.02 eV to phonons, so the emission peaks at 1.17 eV. They relax too little within the cell for the phonons' energy to be told from noise, but by a classical estimate the band is 0.08 eV wide at half its height at 300 K. As it came, that energy is 20 meV, for a Huang–Rhys factor of 1.1, which is only for information. The two states' parabolas cross 16.0 eV up, which is the classical barrier to capture without light. Any error in HSE06's gap passes into these energies. With so little relaxation the barrier can't be told from noise either. In our tests of an earlier version of this method in GaN, emission peaks were 0.15 to 0.9 eV too low, or 4 to 26% of its gap.", "Each layer's mean position in its plane was held, since in a supercell one defect can make whole layers slide, as it couldn't in a large crystal. No run was made at a charge of 0, so a deeper state there isn't ruled out. No run was made at a negative charge, since the search stops where PBEsol shows no level of the defect's own for more electrons, so such a state isn't ruled out.", "These numbers aren't settled, and are only for information. With the Fermi level at the valence-band top, the formation energy came out at 2.47 eV at a charge of +3.", "The chemical potentials rest on energies at 0 K in r²SCAN+rVV10, by our DFT code, of the elements, the host and any competing phases, each relaxed within its symmetry and searched for lower magnetic states in small cells. Those phases were picked from lists of known and predicted crystals by earlier calculations and learned potentials' estimates, so one may have been missed. Unmeasured cells that seem to be only the host with a little of the guest weren't counted."], "on HSE06": ["Our DFT code then relaxed the perfect cell and three of the defect's structures in HSE06, on the same lattice but without dispersion forces. The perfect cell's atoms moved by up to 0.01 Å, which gained 0.03 eV, and the defect's structures were given the same moves beforehand. The valence-band top and the gap of 1.51 eV are HSE06's by our DFT code for the crystal's own cell, whose atoms were relaxed likewise, but on a k-mesh and with its symmetry kept. That widened the gap by 0.01 eV.", "At each structure's end our DFT code searched for a lower electronic state, with the net spin free. The atoms were held in that search, so it can miss a state that is lower only once they have moved. For the states that count it found none more than 0.03 eV lower.", "With r²SCAN+rVV10, VASP also relaxed the states that are stable or nearly so in a larger supercell, of 114 atoms whose images lie 14.4 Å apart, and corrected them likewise. That changed their energies by +0.04 eV at +3, −0.04 eV at +2 and −0.09 eV at +1. In that cell they and the perfect crystal were last relaxed with four k-points in place of one, which by itself changed their energies by up to 0.01 eV. HSE06 wasn't run in that cell, and its energies at those charges are given the same changes. Any other charge takes the change of the nearest one that was repeated.", "As the Fermi level rises through the gap, the defect's charge goes from +2 to +1, then 0. (+2/+1) lies 0.26 eV above the valence-band top and 1.25 eV below the conduction-band bottom. (+1/0) is shallow: no supercell had that charge, and a hydrogen-like model with a calculated band mass of 0.5 free-electron masses binds it by roughly 0.056 eV. No negative state was found to be stable in the gap.", "Counting from the valence-band top, the study from r²SCAN+rVV10's energies, in HSE06's gap of 1.50 eV on r²SCAN's structure, has (+2/+1) at 0.32 eV; (+1/0) shallow, about 0.056 eV from the conduction-band bottom by a hydrogen-like model.", "At a charge of +2, with one unpaired electron and 64% of the atoms' spin on one Al and six W, it has 6 Se at 2.56 Å. At a charge of +1, it has 6 Se at 2.59 Å.", "The defect's own relaxation in HSE06 gained 0.01 eV at +3, 0.00 eV at +2 and 0.00 eV at +1.", "At a charge of +2 the defect can capture an electron from the conduction-band bottom, which frees 1.25 eV. The atoms then move, by 2.4 amu^½ Å in mass-weighted distance, and give 0.04 eV to phonons, so the emission peaks at 1.21 eV. They relax too little within the cell for the phonons' energy to be told from noise, but by a classical estimate the band is 0.11 eV wide at half its height at 300 K. As it came, that energy is 19 meV, for a Huang–Rhys factor of 2.3, which is only for information. The two states' parabolas cross 8.2 eV up, which is the classical barrier to capture without light. Any error in HSE06's gap passes into these energies. With so little relaxation the barrier can't be told from noise either. This hybrid's light, as it's calculated here, wasn't checked against measurement.", "Each layer's mean position in its plane was held, since in a supercell one defect can make whole layers slide, as it couldn't in a large crystal. No run was made at a charge of 0, so a deeper state there isn't ruled out. No run was made at a negative charge, since the search stops where PBEsol shows no level of the defect's own for more electrons, so such a state isn't ruled out. That near the valence-band top, and at so high a charge, (+2/+1) may not lie in the gap at all, given the error of the correction for the cell's size.", "A shallow level's depth isn't the hybrid's own, since the model takes the mass and permittivity that the study in r²SCAN used."], "on DD-RSH-CAM": ["Our DFT code then relaxed the perfect cell and three of the defect's structures in DD-RSH-CAM, on the same lattice but without dispersion forces. The perfect cell's atoms moved by up to 0.01 Å, which gained 0.02 eV, and the defect's structures were given the same moves beforehand. The valence-band top and the gap of 1.51 eV are DD-RSH-CAM's by our DFT code for the crystal's own cell, whose atoms were relaxed likewise, but on a k-mesh and with its symmetry kept. That widened the gap by 0.01 eV. DD-RSH-CAM's share of exact exchange falls from 100% at short range to 8% at long range, which is the inverse of the crystal's electronic permittivity, and is half way between at 0.4 Å. Where a band edge is made of d levels whose shell isn't full, DD-RSH-CAM's gap can be far too wide: by 1 to 3 eV in the monoxides from MnO to NiO (Liu et al., 2020, J. Phys.: Condens. Matter 32, 015502). In our tests it is 0.7 eV too wide in TiO₂, whose shell is empty, and in LiCoO₂, whose cobalt has no moment, it is 6.5 eV where HSE06 gives 4.2.", "At each structure's end our DFT code searched for a lower electronic state, with the net spin free. The atoms were held in that search, so it can miss a state that is lower only once they have moved. For the states that count it found none more than 0.03 eV lower.", "With r²SCAN+rVV10, VASP also relaxed the states that are stable or nearly so in a larger supercell, of 114 atoms whose images lie 14.4 Å apart, and corrected them likewise. That changed their energies by +0.04 eV at +3, −0.04 eV at +2 and −0.09 eV at +1. In that cell they and the perfect crystal were last relaxed with four k-points in place of one, which by itself changed their energies by up to 0.01 eV. DD-RSH-CAM wasn't run in that cell, and its energies at those charges are given the same changes. Any other charge takes the change of the nearest one that was repeated.", "As the Fermi level rises through the gap, the defect's charge goes from +2 to +1, then 0. (+2/+1) lies 0.25 eV above the valence-band top and 1.26 eV below the conduction-band bottom. (+1/0) is shallow: no supercell had that charge, and a hydrogen-like model with a calculated band mass of 0.5 free-electron masses binds it by roughly 0.056 eV. No negative state was found to be stable in the gap.", "Counting from the valence-band top, the study from r²SCAN+rVV10's energies, in HSE06's gap of 1.5 eV, has (+2/+1) at 0.32 eV; (+1/0) shallow, about 0.056 eV from the conduction-band bottom by a hydrogen-like model. That puts (+2/+1) 1.19 eV below HSE06's conduction-band bottom.", "At a charge of +2, with one unpaired electron and 64% of the atoms' spin on one Al and six W, it has 6 Se at 2.56 Å. At a charge of +1, it has 6 Se at 2.59 Å.", "The defect's own relaxation in DD-RSH-CAM gained 0.01 eV at +3, 0.00 eV at +2 and 0.00 eV at +1.", "At a charge of +2 the defect can capture an electron from the conduction-band bottom, which frees 1.26 eV. The atoms then move, by 2.5 amu^½ Å in mass-weighted distance, and give 0.04 eV to phonons, so the emission peaks at 1.22 eV. They relax too little within the cell for the phonons' energy to be told from noise, but by a classical estimate the band is 0.11 eV wide at half its height at 300 K. As it came, that energy is 19 meV, for a Huang–Rhys factor of 2.1, which is only for information. The two states' parabolas cross 9.2 eV up, which is the classical barrier to capture without light. Any error in DD-RSH-CAM's gap passes into these energies. With so little relaxation the barrier can't be told from noise either. This hybrid's light, as it's calculated here, wasn't checked against measurement.", "Each layer's mean position in its plane was held, since in a supercell one defect can make whole layers slide, as it couldn't in a large crystal. No run was made at a charge of 0, so a deeper state there isn't ruled out. No run was made at a negative charge, since the search stops where PBEsol shows no level of the defect's own for more electrons, so such a state isn't ruled out. That near the valence-band top, and at so high a charge, (+2/+1) may not lie in the gap at all, given the error of the correction for the cell's size.", "A shallow level's depth isn't the hybrid's own, since the model takes the mass and permittivity that the study in r²SCAN used."]}, "run_times": ["HSE06 single point, with a search for lower states, in our DFT code (54 atoms): 357 s on 8 vCPUs (AMD EPYC).", "HSE06 relaxation, with a search for lower states, in our DFT code (54 atoms): 189 s on 8 vCPUs (AMD EPYC).", "HSE06 band edges of the host in our DFT code (6 atoms): 7 s on 16 vCPUs (AMD EPYC).", "HSE06 relaxation of the host's own cell in our DFT code (6 atoms): 26 s on 8 vCPUs (Intel Xeon).", "HSE06 band edges of the host in our DFT code (6 atoms): 41 s on 8 vCPUs (Intel Xeon).", "HSE06 relaxation, with a search for lower states, in our DFT code, 3 runs (55 atoms): 15 to 31 s each on one H200.", "DD-RSH-CAM single point, with a search for lower states, in our DFT code (54 atoms): 398 s on 8 vCPUs (AMD EPYC).", "DD-RSH-CAM relaxation, with a search for lower states, in our DFT code (54 atoms): 185 s on 8 vCPUs (AMD EPYC).", "DD-RSH-CAM band edges of the host in our DFT code (6 atoms): 7 s on 16 vCPUs (AMD EPYC).", "DD-RSH-CAM relaxation of the host's own cell in our DFT code (6 atoms): 17 s on 8 vCPUs (Intel Xeon).", "DD-RSH-CAM band edges of the host in our DFT code (6 atoms): 17 s on 8 vCPUs (AMD EPYC).", "DD-RSH-CAM relaxation, with a search for lower states, in our DFT code, 3 runs (55 atoms): 22 to 48 s each on one H200.", "HSE06 single point, with a search for lower states, in our DFT code (55 atoms): 9 s on one H200.", "DD-RSH-CAM single point, with a search for lower states, in our DFT code (55 atoms): 16 s on one H200.", "HSE06 single point of a reference in our DFT code (1 atoms): 9 s on 8 vCPUs (AMD EPYC).", "r²SCAN+rVV10 single point, with a search for lower states, in our DFT code, 3 runs (54 to 55 atoms): 93 to 171 s each on 8 vCPUs (AMD EPYC).", "r²SCAN+rVV10 single point of a reference in our DFT code (1 atoms): 2 s on 8 vCPUs (AMD EPYC).", "G₀W₀ of the host in our DFT code (6 atoms): 12 s on 16 vCPUs (AMD EPYC).", "G₀W₀ of a doped supercell in our DFT code (55 atoms): 74 s on 16 vCPUs (AMD EPYC)."]}